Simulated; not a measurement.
{"what": "The least recoil energy that knocks H off a surface, as in sputtering and in the ion step of plasma atomic layer etching", "surface": "Si(111), with one H on each top Si atom, then modified (added HCl: 3 in the cell, or 2.6 per nm²)", "kick": "It's given to the H atom, along the outward normal.", "series": "Other records change the material, its ending, the modifier, its coverage, the kicked atoms or the angle.", "method": "Born–Oppenheimer molecular dynamics in plane-wave PAW DFT, with r²SCAN in VASP, a cutoff of 400 eV and no dipole correction. It has a shifted 2×2 mesh, Gaussian smearing of 0.08 eV, whose free energy it follows, and the PAW files Cl, H and Si.", "search": "The kicked atoms are given one common velocity, and the rest start still, at 0 K. Velocity Verlet moves them on VASP's forces, with no thermostat and a time step that keeps each move under about 0.1 Å. As bonds stretch, the electrons are solved again from spin-polarised starts, and a lower state is taken. A trial near the threshold then goes back to about where that state became the lower. The energy that it still gains is added to the outward motion of the kicked atoms and their ligands. A trial ends once the leading atom has turned back, or has come clear, with whatever it carries, by 2.5 Å more than the covalent radii's sum and at least 4 Å, or by 0.8 Å less once it's over the whole slab and pulled by under 0.2 eV/Å. One that does neither in 1.6 ps or 700 steps, or that nears the slab's next image, counts as not leaving. One that is clear counts as leaving if it has energy to spare. That is its kinetic energy along the normal, less the binding that remains and the numerical drift of the total energy, of which a hot molecule, or one with atoms that weren't kicked, is charged only its rise's share. The binding comes from the slab and the fragment calculated apart, each neutral and as it stands. Kicks are tried until one that takes it off and one that doesn't lie within 6%. That assumes that a stronger kick never does less, which can fail where the atom runs into others or can take them with it. Where that seemed likely, a weaker kick was tried too.", "limits": "This is one site and one direction, and counts only the first flight. What leaves is taken to be neutral, and the electrons stay in their lowest state that was found. Their total spin is free to change, which a real flight may be too quick for, and would then cost more. There are no vibrations, which would spread the threshold, and no spin–orbit coupling, which would lower it for a heavy open-shell atom. It isn't the ion energy at which sputtering begins, since an ion passes on only part of its energy, and that has to be turned outwards.", "check_against_measurements": "Three thresholds in r²SCAN were checked against electron-beam damage. A threshold's largest part is the energy to free an atom, which was checked by 24 elements' cohesive energies, without zero-point or spin–orbit terms. In r²SCAN those are a mean of 0.36 eV (6%) off, and the differences between elements 0.51 eV (25%), of which 94% have the right sign. The three thresholds meet the marks that were set beforehand, but those differences miss theirs, of 20%, so a comparison between elemental solids is rough. Its bonds to other elements weren't checked.", "slab": "Cl₃H₂₁Si₅₄, over 115 Å². The slab was cut from the bulk crystal, with 3 bilayers and an H-capped back. The lowest bilayer and its H are held. The modified layer is the lowest, in r²SCAN+rVV10 in our DFT code, of those that learned potentials proposed after 8,599 trial structures. A plasma leaves a layer that is less ordered, and often thicker. Its lattice is r²SCAN+rVV10's, from our DFT code. Its free atoms were relaxed in r²SCAN in VASP, to a largest force of 0.04 eV/Å.", "threshold_in_r²SCAN": {"eV": 3.68, "between_eV": [3.579, 3.776], "found": "as the middle of those two kicks, to within 2.7%", "the_H_leaves_just_above_it_as": "H", "ratio_to_the_frozen_removal_energy": 1.02}, "the_kicked_atoms": {"about": "In r²SCAN, before the kick. Bonds are judged by distance, up to 1.25 times the covalent radii's sum, but none is counted between a compound's cations, and only one for an H on a non-metal. Bader's charges scatter by about 0.1 e between like atoms, and divide a bond between the host's own atoms unreliably.", "kicked_mass_Da": 1.0, "depth_of_the_H_under_the_highest_atom_Å": 0.7, "bonds_to_the_rest_Å": {"H–Si": [1.49]}, "Bader_charges_e": {"the_kicked_H": -0.61, "mean_of_the_atoms_that_hold_it": {"Si": 1.36}}, "the_slab's_gap_on_these_k_points_eV": 1.59}, "frozen_removal_energy": {"about": "The energy to take the kicked atoms far away with every atom frozen, theirs and the slab's, as single points on the r²SCAN structure. The slab and the free atoms are each neutral, and each the lowest that a few starting spins led to. The other methods start from r²SCAN's electronic states, and only rVV10 has long-range dispersion. Nothing relaxes, so it's more than a desorption energy.", "eV": {"r²SCAN": 3.61, "r²SCAN+rVV10": 3.62, "PBEsol": 3.62, "RPBE": 3.46, "HSE06": 3.59}, "the_methods": "agree that it costs energy", "spread_eV": 0.17, "spread_%_of_r²SCAN's": 4.7, "moments_in_r²SCAN_μB": {"free H": 1, "the slab that is left": 1.0}}, "trials_in_r²SCAN": [{"kick_eV": 3.579, "outcome": "the H turned back", "after_fs": 42, "steps_calculated": 34, "highest_rise_Å": 2.2, "gained_by_changes_of_spin_state_eV": 0.01, "drift_of_the_total_energy_%_of_the_kick": 0.2}, {"kick_eV": 3.776, "outcome": "H leaves", "after_fs": 20, "steps_calculated": 27, "highest_rise_Å": 2.33, "kinetic_energy_along_the_normal_eV": 0.18, "binding_that_remains_eV": 0.09, "spare_eV": 0.09, "gained_by_changes_of_spin_state_eV": 0.01, "drift_of_the_total_energy_%_of_the_kick": 0.2}, {"kick_eV": 5.354, "outcome": "H leaves", "after_fs": 10, "steps_calculated": 26, "highest_rise_Å": 2.31, "kinetic_energy_along_the_normal_eV": 1.8, "binding_that_remains_eV": 0.08, "spare_eV": 1.71, "gained_by_changes_of_spin_state_eV": 0.01, "drift_of_the_total_energy_%_of_the_kick": 0.2}], "the_slowest_flight_that_left": {"about": "In r²SCAN, after the kick of 3.776 eV. The rise, the kinetic energy and the pull are along the normal, for the centre of mass of the kicked atoms with any ligands that hung on them, less any that have broken away. Their moment is that within the PAW spheres, which hold only part of it.", "columns": ["fs", "rise_Å", "kinetic_energy_eV", "the_cell's_potential_energy_eV", "pull_back_eV_per_Å", "moment_μB"], "rows": [[2.12, 0.53, 2.62, 1.16, 3.03, 0.0], [4.94, 1.05, 1.15, 2.6, 2.46, 0.0], [9.27, 1.57, 0.5, 3.23, 0.76, 0.32], [15.63, 2.08, 0.24, 3.48, 0.3, 0.36]], "hardest_pull_eV_per_Å": 3.03, "at_a_rise_of_Å": 0.53, "as_H_comes_clear": {"angle_from_the_normal_deg": 16, "kinetic_energy_of_its_sideways_motion_eV": 0.02, "kinetic_energy_of_the_slab_eV": 0.05, "largest_move_of_an_atom_of_the_slab_Å": 0.17}}, "least_energy_of_a_particle_that_could_give_the_kick": {"about": "By the kinematics of one elastic head-on collision, from the r²SCAN threshold. They hold only for one direct hit from behind the atom, as by an electron that has crossed a thin foil, and aren't thresholds for a plasma's ions.", "an_ion_eV": {"He": 5.72, "Ne": 20.3, "Ar": 38.3, "Kr": 78.3, "Xe": 122.0}, "an_electron_keV": 1.69}, "tests_of_the_method": {"The frozen removal energy in r²SCAN on a Γ-centred 3×3 mesh": {"eV": 3.61, "difference_eV": 0.0, "difference_%": 0.0}}, "structure": {"about": "In Å, with atoms counted from 0.", "cell": [[11.531, 0.0, 0.0], [-5.766, 9.986, 0.0], [0.0, 0.0, 25.7]], "symbols": ["Si", "Si", "Si", "Si", "Si", "Si", "Si", "Si", "Si", "Si", "Si", "Si", "Si", "Si", "Si", "Si", "Si", "Si", "H", "H", "H", "H", "H", "H", "H", "H", "H", "Si", "Si", "Si", "Si", "Si", "Si", "Si", "Si", "Si", "Si", "Si", "Si", "Si", "Si", "Si", "Si", "Si", "Si", "Si", "Si", "Si", "Si", "Si", "Si", "Si", "Si", "Si", "Si", "Si", "Si", "Si", "Si", "Si", "Si", "H", "H", "H", "H", "H", "Cl", "H", "H", "H", "Cl", "Cl", "H", "H", "Si", "Si", "H", "H"], "positions": [[1.922, 7.767, 3.496], [5.766, 1.11, 3.496], [3.844, 4.438, 3.496], [5.766, 7.767, 3.496], [9.609, 1.11, 3.496], [7.687, 4.438, 3.496], [-1.922, 7.767, 3.496], [1.922, 1.11, 3.496], [0.0, 4.438, 3.496], [0.0, 6.658, 4.28], [3.844, 0.0, 4.28], [1.922, 3.329, 4.28], [3.844, 6.658, 4.28], [7.687, 0.0, 4.28], [5.766, 3.329, 4.28], [-3.844, 6.658, 4.28], [0.0, 0.0, 4.28], [-1.922, 3.329, 4.28], [1.922, 7.767, 2.0], [5.766, 1.11, 2.0], [3.844, 4.438, 2.0], [5.766, 7.767, 2.0], [9.609, 1.11, 2.0], [7.687, 4.438, 2.0], [-1.922, 7.767, 2.0], [1.922, 1.11, 2.0], [0.0, 4.438, 2.0], [3.837, 6.645, 6.625], [7.688, 0.007, 6.628], [5.759, 3.335, 6.632], [-3.835, 6.663, 6.649], [-5.765, 9.97, 6.623], [-1.932, 3.337, 6.627], [-0.005, 6.656, 6.628], [3.846, 0.003, 6.631], [1.922, 3.322, 6.629], [1.909, 5.537, 7.406], [0.007, 8.877, 7.402], [3.843, 2.218, 7.427], [5.768, 5.556, 7.426], [3.841, 8.864, 7.39], [7.683, 2.232, 7.416], [-1.914, 5.54, 7.448], [-3.84, 8.89, 7.437], [-0.012, 2.208, 7.369], [5.749, 5.589, 9.784], [3.869, 8.805, 9.722], [7.656, 2.308, 9.766], [-1.886, 5.525, 9.814], [-3.838, 8.916, 9.794], [1.917, 5.538, 9.747], [0.025, 8.879, 9.741], [3.889, 2.233, 9.779], [3.837, 4.457, 10.528], [1.937, 7.755, 10.508], [5.806, 1.102, 10.528], [7.659, 4.5, 10.544], [5.78, 7.787, 10.544], [0.052, 4.61, 10.833], [-1.898, 7.781, 10.516], [2.162, 1.047, 10.822], [3.93, 10.196, 10.215], [1.941, 7.744, 12.0], [-0.024, 2.198, 8.867], [-1.85, 7.819, 12.003], [0.071, 5.348, 12.135], [9.243, 3.364, 13.594], [2.79, 0.665, 12.126], [5.784, 1.055, 12.016], [3.759, 4.484, 12.016], [7.78, 6.313, 13.702], [5.969, 3.567, 13.653], [8.941, 1.789, 10.277], [5.713, 7.807, 12.033], [0.34, 2.364, 11.552], [7.652, 4.441, 12.885], [-0.909, 1.58, 11.447], [0.636, 2.526, 13.003]], "held_atoms": [0, 1, 2, 3, 4, 5, 6, 7, 8, 9, 10, 11, 12, 13, 14, 15, 16, 17, 18, 19, 20, 21, 22, 23, 24, 25, 26], "kicked_atoms": [77], "direction_of_the_kick": [0, 0, 1], "moves_of_over_0.2_Å_by_the_end_of_the_trial_at_3.776_eV": {"H 77": [-0.23, -0.19, 2.33]}}, "run_times": ["r²SCAN relaxation in VASP (78 atoms): 274 s on 32 vCPUs (AMD EPYC).", "single point in VASP (r²SCAN), 6 runs (77 to 78 atoms): 75 to 281 s each on 32 vCPUs (AMD EPYC, Intel Xeon).", "single points of a free atom or molecule in VASP, in several spin states (r²SCAN) (1 atoms): 19 s on 16 vCPUs (Intel Xeon).", "a leg of a r²SCAN trajectory in VASP, 3 runs (78 atoms): 1,311 to 2,085 s each on 32 vCPUs (AMD EPYC).", "single points in VASP (r²SCAN, r²SCAN+rVV10, PBEsol, RPBE), 2 runs (77 to 78 atoms): 148 to 295 s each on 32 vCPUs (AMD EPYC).", "single points of a free atom or molecule in VASP, in several spin states (r²SCAN, r²SCAN+rVV10, PBEsol, RPBE) (1 atoms): 44 s on 16 vCPUs (Intel Xeon).", "r²SCAN single point in VASP, with Bader's charges by critic2 (78 atoms): 93 s on 32 vCPUs (AMD EPYC).", "single points in VASP (r²SCAN, HSE06), 2 runs (77 to 78 atoms): 1,070 to 1,625 s each on 32 vCPUs (Intel Xeon).", "single points of a free atom or molecule in VASP, in several spin states (r²SCAN, HSE06) (1 atoms): 64 s on 16 vCPUs (AMD EPYC)."]}